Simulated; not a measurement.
{"formula": "CsCuCrCl6", "space_group": "C2", "property": "magnetic ground state among collinear orders", "method": {"name": "r²SCAN+U+rVV10 (U = 1 eV on Cr)", "program": "dft", "known_error": "On oxides and halides with a U in our tests, it told rightly whether a magnet has a net moment or is an antiferromagnet in 158 of 184, missed measured ordered moments by 0.3 μB on average, and gave an order to 10 of 11 that really have none. Its competing phases and elements may have used any of our builds. Put on one zero, their energies agreed within 0.13 meV per atom in nine of ten, but about one magnetic run in fifty ended in another state."}, "notes": ["The moments are spins alone, and a site's is that within a sphere whose radius is about 0.4 of its atom's shortest bond.", "A label such as Cl1 counts that element's sites, in the structure's order.", "r²SCAN binds monovalent Cu in halides too weakly against divalent Cu and the metal, by 0.3 to 0.5 eV for each Cu atom in our tests against measurement. So it makes the real CuCl, CuBr and CuI unstable, and halides with less Cu too stable."], "caution": "Some of these results are doubtful; see the notes after them.", "structure": {"cell": {"a": 6.394, "b": 10.364, "c": 7.787, "beta": 92.9}, "sites": [["Cs", "2a", 0, 0, 0], ["Cu", "2b", 0, 0.3052, 0.5], ["Cr", "2b", 0, 0.6425, 0.5], ["Cl", "4c", 0.128, 0.4687, 0.6758], ["Cl", "4c", 0.1588, 0.7865, 0.6931], ["Cl", "4c", 0.1893, 0.1499, 0.6536]], "relaxed_in": "r²SCAN+U+rVV10 (U = 1 eV on Cr)", "starting_structure": "a calculated one from the Alexandria database"}, "values": {"magnetic_order": "antiferromagnetic", "kind_of_order_is_decided_in_this_method": true, "net_moment_μB_per_formula_unit": 0.0, "site_moments_μB": {"Cu": [0.59, -0.59], "Cr": [2.7, -2.7], "Cl1": [0.07, -0.07], "Cl3": [0.09, -0.09]}, "list_of_orders": [{"order": "the ground state's order (spins opposed in none of the Cr–Cu pairs at 3.49 Å, all at 3.62 Å and all of the Cu–Cu pairs at 7.78 Å)", "energy_meV_per_magnetic_atom": -12.7}, {"order": "spins opposed in none of the Cr–Cu pairs at 3.49 Å, all at 3.62 Å and none of the Cu–Cu pairs at 7.78 Å", "energy_meV_per_magnetic_atom": -12.6}, {"order": "spins opposed in all of the Cr–Cu pairs at 3.49 Å, all at 3.62 Å and all of the Cu–Cu pairs at 7.78 Å", "energy_meV_per_magnetic_atom": -11.2}, {"order": "Cr opposed to Cu (spins opposed in all of the Cr–Cu pairs at 3.49 Å, all at 3.62 Å and none of the Cu–Cu pairs at 7.78 Å)", "energy_meV_per_magnetic_atom": -11.2}, {"order": "parallel spins", "energy_meV_per_magnetic_atom": 0}]}, "ground_state": {"method": "r²SCAN+U+rVV10", "program": "dft", "energy_above_hull_meV_per_atom": 61}, "notes_on_the_results": {"notes": ["By their coarse meshes of k-points, the list's energies can be several meV off.", "The crystal's relaxation began in space group P312 with 9 atoms in the primitive cell, and didn't keep that symmetry.", "Spins are parallel out to 3.50 Å, and opposed in all of the Cr–Cu pairs at 3.61 Å.", "This is the lowest state found from 15 collinear starts. The list's distances and energies, per Cu or Cr atom, are from rougher runs with fewer k-points, on the structure relaxed from parallel spins. With the two compared states relaxed and with the full k-points, this state lies 13.3 meV per Cu or Cr atom below parallel spins. The list leaves out further states, from −6.3 up.", "A run that starts from free atoms' orbitals, with high parallel spins, ends instead in a metal. That lies 4 meV per atom above the lowest state that a search of the orbitals finds, with both on a starting guess that a learned potential had relaxed and DFT hadn't.", "The crystal has moments on Cu, which has no U, and in our tests on such compounds the gap in r²SCAN+U+rVV10 was typically a third of HSE06's."]}}